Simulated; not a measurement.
{"formula": "Na5Hf2F13", "space_group": "C2/m", "property": "Seebeck coefficient against doping and temperature", "of": {"carriers": "holes"}, "method": {"name": "Boltzmann equation at a constant relaxation time, on HSE06's bands with spin–orbit coupling, as our own script fitted them to its levels and r²SCAN's", "program": "The DFT code and BoltzTraP2 26.3.1", "known_error": "In our only tests with gaps over 1 eV in r²SCAN, on three oxides and TiCoSb, whose gaps reach 2.2 eV, it fell short of all 14 measured coefficients, typically by a third. Our checks add no k-points between the lines that a note describes, so a value can occasionally be off by several times what they show, above all where many bands cross near an edge, as in a supercell."}, "notes": ["Each mass is that of one parabolic band with as many holes and the same conductivity or Seebeck coefficient.", "While one sign of carrier conducts, the coefficient depends on how the relaxation time changes with energy, and not on its length. The second set of values has scattering in proportion to the density of states, which in doped crystals missed measurements by more, nearly always falling short, and sometimes had the wrong sign.", "Doping only moves the Fermi level in the static crystal's bands, which is crude at 10²¹ per cm³. Phonon drag and polarons are left out, and whether the crystal can be so doped or so heated isn't calculated.", "The remaining notes are on the crystal's structure and ground state.", "The gap of a halide in r²SCAN is typically 25 to 35% too narrow, by our tests."], "caution": "Some of these results are doubtful; see the notes after them.", "structure": {"cell": {"a": 11.526, "b": 5.476, "c": 8.376, "beta": 97.25}, "sites": [["Na", "2a", 0, 0, 0], ["Na", "4i", 0.164, 0, 0.4278], ["Na", "4i", 0.2777, 0, 0.8456], ["Hf", "4i", 0.4268, 0, 0.2558], ["F", "2d", 0, 0.5, 0.5], ["F", "8j", 0.0619, 0.2618, 0.2498], ["F", "8j", 0.1337, 0.2741, 0.9303], ["F", "8j", 0.1814, 0.2624, 0.6429]], "relaxed_in": "r²SCAN", "starting_structure": "a measured one from the Crystallography Open Database"}, "values": {"net_doping_per_cm3": [1e+18, 1e+19, 1e+20, 1e+21], "seebeck_coefficient_microvolt_per_K": {"300 K": [785, 586, 388, 186], "600 K": [824, 625, 426, 226], "900 K": [853, 654, 456, 256]}, "seebeck_coefficient_with_scattering_by_density_of_states_microvolt_per_K": {"300 K": [794, 596, 397, 198], "600 K": [822, 624, 425, 223], "900 K": [840, 642, 443, 242]}, "seebeck_coefficient_by_axis_microvolt_per_K": {"best conducting": {"300 K": [787, 589, 390, 188], "600 K": [822, 623, 425, 224], "900 K": [847, 648, 450, 250]}, "second": {"300 K": [763, 564, 366, 163], "600 K": [849, 650, 452, 262], "900 K": [929, 731, 533, 340]}, "third": {"300 K": [738, 540, 341, 138], "600 K": [845, 647, 449, 260], "900 K": [912, 713, 515, 321]}}, "conductivity_over_relaxation_time_1e18_per_ohm_m_s": {"300 K": [0.0048, 0.048, 0.48, 4.6], "600 K": [0.0037, 0.037, 0.37, 3.6], "900 K": [0.0028, 0.028, 0.28, 2.7]}, "conductivity_over_relaxation_time_by_axis_1e18_per_ohm_m_s": {"best conducting": {"300 K": [0.013, 0.13, 1.3, 13], "600 K": [0.011, 0.1, 1.0, 10], "900 K": [0.0078, 0.078, 0.78, 7.4]}, "second": {"300 K": [0.00056, 0.0056, 0.056, 0.51], "600 K": [0.00042, 0.0042, 0.042, 0.4], "900 K": [0.00041, 0.0041, 0.041, 0.41]}, "third": {"300 K": [0.00042, 0.0042, 0.041, 0.34], "600 K": [0.00028, 0.0028, 0.027, 0.25], "900 K": [0.00026, 0.0026, 0.026, 0.25]}}, "fermi_level_below_the_valence_band_top_eV": {"300 K": [-0.19, -0.13, -0.07, 0.0], "600 K": [-0.41, -0.29, -0.17, -0.05], "900 K": [-0.66, -0.48, -0.3, -0.11]}, "conductivity_mass_in_electron_masses": {"300 K": [5.9, 5.9, 5.9, 6.1], "600 K": [7.6, 7.6, 7.6, 7.9], "900 K": [9.9, 9.9, 10, 10]}, "seebeck_mass_in_electron_masses": {"300 K": [9.6, 9.5, 9.5, 8.5], "600 K": [6.4, 6.4, 6.4, 6.0], "900 K": [5.4, 5.4, 5.4, 5.1]}, "highest_power_factor_over_relaxation_time_1e10_W_per_m_K2_s": {"300 K": 16, "600 K": 18, "900 K": 18}, "doping_at_that_power_factor_per_cm3": {"300 K": 1e+21, "600 K": 1e+21, "900 K": 1e+21}, "seebeck_coefficient_at_that_power_factor_microvolt_per_K": {"300 K": 186, "600 K": 226, "900 K": 256}, "gap_of_these_bands_eV": 9.02}, "ground_state": {"method": "r²SCAN", "program": "dft", "energy_above_hull_meV_per_atom": 0, "magnetic_order": "none"}, "notes_on_the_results": {"notes": ["The holes are so heavy that they may hop rather than move in bands, which the calculation assumes.", "The bands are r²SCAN's, corrected by a fit to HSE06's own levels at 50 k-points. Near the edges the fit misses a point that is left out of it by about 9 meV, on average.", "The bands have a gap of 9.02 eV, against a gap of 7.59 eV in r²SCAN with spin–orbit coupling.", "Within 0.3 eV of their top, the valence bands have maxima at the zone-boundary point k = (1, 0, −0.5) (one valley, shared by 2 bands), at Γ (one valley, 0.14 eV lower), at the zone-boundary point k = (1, 0, −0.5) (one valley, 0.22 eV lower) and at the zone-boundary point k = (1, 0, −0.5) (one valley, 0.26 eV lower). Here k is in the reciprocal axes of the conventional cell. Valleys with a barrier of under 15 meV between them count as one. Where two bands cross, the interpolation can make the crossing look like a valley.", "The sums count the calculated bands' states within 1.2 eV of the band edges, with BoltzTraP2's limit on the Fermi function's argument (fd._FD_XMAX) set to 60. For the second set, our script finds the mean squared velocity at each energy in bins of 0.005 meV, on up to eight randomly shifted k-meshes.", "BoltzTraP2 interpolated the bands from 521 k-points that symmetry leaves distinct, and misses further points near the edges by about 1 meV. The crystal's lattice planes lie up to 8.3 Å apart, so each k-point near a band edge was put on a line of 12 across the zone, at right angles to those planes. As a check, the sums were repeated with lines of half as many, and with a Fourier series that is smoother from one line to the next, each time with other random shifts. That changes the given tables of Seebeck coefficients and conductivities by 3% or less, with a coefficient's size taken as at least 86 μV/K and at most 500.", "The values without an axis are for grains of all orientations side by side. In so low a symmetry the axes are the conductivity's principal ones, which are found anew at each doping and temperature. It can conduct under 5% as well along the second and along the third as it does at best, so the coefficient there is of little use.", "The highest power factor is sought among the dopings of 10¹⁷ to 10²¹ per cm³ that give the coefficient the carriers' own sign, and leave the Fermi level within 0.5 eV of the gap. At 300, 600 and 900 K it is still rising at one of those limits."]}, "run_times": {"this_property": ["r²SCAN+SOC single point with band energies, 6 runs (20 atoms, 36 k-points): from 14 s (bands at 8 k-points) to 47 s (bands at 52 k-points) on 16 vCPUs (AMD EPYC), summing to 2.7 min.", "Gaussian-process model of a hybrid's correction to the bands, 4 runs: 1 to 3 s each on 4 vCPUs (AMD EPYC), summing to 7 s.", "HSE06+SOC single point with band energies, 6 runs (20 atoms, 18 k-points, light settings): from 58 s (bands at 6 k-points) to 75 s (bands at 9 k-points) on 32 vCPUs, summing to 6.6 min.", "r²SCAN+SOC single point with band energies, 5 runs (20 atoms, 36 k-points): from 29 s (bands at 69 k-points) to 80 s (bands at 70 k-points) on 16 vCPUs (Intel Xeon), summing to 5.2 min.", "BoltzTraP2, band interpolation and Boltzmann transport, 3 runs (20 atoms, 24 bands): from 62 s to 75 s (both of those: 521 irreducible k-points) on 4 vCPUs (AMD EPYC), summing to 3.4 min.", "BoltzTraP2, band interpolation and search for valleys (20 atoms, 24 bands, 180 irreducible k-points): 6 s on 4 vCPUs (AMD EPYC).", "Together these used 5.8 vCPU-hours."]}}